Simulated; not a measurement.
{"formula": "ZnSb2O6", "space_group": "P4_2/mnm", "property": "quasiparticle band gap", "method": {"name": "G₀W₀ from r²SCAN, without phonons or spin–orbit coupling, but for the values that name the coupling", "program": "dft", "known_error": "In our tests on 25 oxides such as SnO₂, CaO and LaAlO₃, G₀W₀ from r²SCAN missed 12 measured band gaps by 0.4 eV on average, either way, and lay 0.3 above 13 edges of absorption."}, "notes": ["For the gap with spin–orbit coupling, each band edge is moved as the coupling moves it in r²SCAN.", "Excitons absorb light below this gap: by some tens of meV in a covalent semiconductor, by up to several tenths of an eV in an oxide, and by 1 to 4 eV where molecular ions or separate groups, such as NO₂⁻ or VO₄³⁻, hold them.", "The DFT code gives the quasiparticle levels, and our own scripts extrapolate them in plane waves and k-points and interpolate them onto a denser mesh of k-points.", "Coordinates of k are in the reciprocal axes of the conventional cell."], "caution": "Some of these results are doubtful; see the notes after them.", "structure": {"cell": {"a": 4.682, "c": 9.294}, "sites": [["Zn", "2a", 0, 0, 0], ["Sb", "4e", 0, 0, 0.3322], ["O", "4f", 0.3111, 0.3111, 0], ["O", "8j", 0.3007, 0.3007, 0.3267]], "relaxed_in": "r²SCAN", "starting_structure": "a measured one from the Crystallography Open Database"}, "values": {"band_gap_eV": 3.24, "gap_type": "direct, or nearly so", "valence_top_at": "Γ", "conduction_bottom_at": "Γ", "least_direct_gap_eV": 3.24, "numerical_error_eV": 0.07, "quasiparticle_weight_at_valence_top": 0.77, "quasiparticle_weight_at_conduction_bottom": 0.83, "gap_between_the_same_states_in_r²SCAN_eV": 1.67, "gap_between_the_same_states_with_bare_exchange_eV": 11.3, "band_gap_with_spin_orbit_eV": 3.24, "least_direct_gap_with_spin_orbit_eV": 3.24}, "measured": ["Measured: band gap 3.35 eV (powder, UV-vis diffuse reflectance).", "Measured: band gap 3.31 eV (single crystal, 295 K, UV-vis absorption edge).", "Measured: optical gap 3.38 eV (the weak onset of a forbidden direct transition, at an unstated temperature, from a Tauc plot, on a single crystal)."], "ground_state": {"method": "r²SCAN", "program": "dft", "energy_above_hull_meV_per_atom": 0, "band_gap_eV": 1.65, "band_gap_with_spin_orbit_eV": 1.66, "magnetic_order": "none"}, "notes_on_the_results": {"notes": ["Other k-points, in another valley or along a flat band, lie so near an edge in energy that whether the gap is direct is too close to tell. Taken at face value, the valence band is 0.06 eV lower at a point near k = (0.43, 0, 0) than at Γ.", "In r²SCAN the valence-band top is at a point near k = (0.43, 0, 0), where G₀W₀'s band is too near its own top to tell which is higher.", "On 32 k-points, with the screening and the empty bands cut off at 100 eV, G₀W₀'s gap is an unconverged 2.95 eV. Extrapolating the mesh, from 18 and 32 points, changes that by 0.00 eV. Extrapolating the basis, by runs with harder PAW files and cutoffs of up to 260 eV on a coarser mesh, and by a remainder that is fitted to higher cutoffs in small cells, changes it by +0.29 eV. The numerical error is about ±0.07 eV, mostly from the basis.", "Spin–orbit coupling changes r²SCAN's gap by under 0.02 eV."]}, "run_times": {"this_property": ["G₀W₀@r²SCAN quasiparticle energies with their ground state, 5 runs (18 atoms): from 9 s (4 k-points, 541 bands, 100 eV screening cutoff) to 52 s (4 k-points, 1,078 bands, 165 eV screening cutoff) on 4 vCPUs (AMD EPYC), summing to 2.6 min.", "G₀W₀@r²SCAN quasiparticle energies with their ground state (18 atoms, 4 k-points, 2,037 bands, 260 eV screening cutoff): 36 s on 16 vCPUs (AMD EPYC).", "r²SCAN single point with band energies, 2 runs (18 atoms, 75 k-points): 8 s (bands at 8 k-points) and 8 s (bands at 2 k-points) on 4 vCPUs (AMD EPYC).", "r²SCAN+SOC single point with band energies (18 atoms, 75 k-points, with a search for the band edges over many further k-points): 13 s on 16 vCPUs (AMD EPYC).", "Together these used 25 vCPU-minutes."]}}